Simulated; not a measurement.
{"material": "amorphous SiO₂/largely crystalline HfO₂ with an oxide layer of 75% Al and 25% Li", "family": "dipole layers between amorphous silica and largely crystalline hafnia", "design": {"dopant": "Al", "codopant": "Li", "share": 25}, "added_cations_1e14_per_cm2": {"Al": 5.44, "Li": 1.81}, "method": "Learned potentials made this structure. NEP89 quenched the two films, and PET-MAD relaxed them, and then, with every mass set to 25 u, melted the middle of the stack at 5000 K, held it at 3200 K for 4.5 ps, cooled it to 1400 K in 9 ps and then to 100 K, and relaxed it. r²SCAN at 500 eV (PAW, Γ point, dipole correction) then relaxed it for up to 12 steps, towards 0.12 eV/Å. Atoms tagged 0 stayed where the potentials put them, and those tagged 2 moved as one body. The undoped stacks' and crystalline oxides' values were calculated beforehand in the DFT code, with the same PAW files. A threshold shift is the vacuum step of a blank, which is the same stack with a layer of HfO₂, less this stack's.", "check_against_measurements": "This method missed its check: for six elements, differences between mean shifts were 0.32 V off, where 0.25 was allowed and predicting no change gives 0.44. That supports a large change's direction, and not its size. The other quantities are unchecked. Measured with Al alone, in other stacks: +40 mV for each 10¹⁴/cm² (Suarez-Segovia et al., IEEE Electron Device Letters), and +0.12 V for 0.56 nm of its oxide (Zheng et al., IEEE Transactions on Electron Devices, 2022). No measured shift was compared for Li.", "limits": "There is no silicon channel, gate metal or fixed charge, and the layer was put at the interface by hand. The potentials have no explicit long-range electrostatics. PET-MAD's energies favour large dipoles more than r²SCAN's do, so it probably exaggerates differences between layers. The slab's free faces can set its gap. The melt's height is fixed by an assumed volume for each oxide, which the added thickness mostly repeats.", "note": "This is one small glass. Its step scatters from glass to glass by 0.6 to 1.2 V, depending on the layer, so only the mean of many is a prediction. A state's shares are as the DFT code divides it among the atoms, and another division would give other shares.", "zero_of_the_shifts": "The blank only adds HfO₂ to HfO₂, which should shift nothing, yet its vacuum step lies 0.26 ± 0.05 V from that of the stack with no layer, for an unknown cause. So the zero of these shifts is unsure by about that much, and those from the blank were mostly more negative than the measured ones.", "threshold_shift_of_all_cells_V": {"mean": -0.305, "standard_error": 0.081, "cells": 128, "mean_from_the_stack_with_no_layer": -0.041}, "r2SCAN": {"vacuum_step_hafnia_less_silica_eV": -0.588, "slab_gap_eV": 3.941, "highest_filled_state_shares": {"Si": 0.01, "O": 0.94, "Hf": 0.04, "Al": 0.02, "Li": 0.0}, "lowest_empty_state_shares": {"Si": 0.0, "O": 0.44, "Hf": 0.56, "Al": 0.0, "Li": 0.0}, "threshold_shift_V": -0.83, "largest_force_left_eV_per_angstrom": 0.111, "dopants": {"Al": {"effective_coordination_number": 4.12, "oxygen_bond_angstrom": 1.78, "share_of_its_oxygens_on_Si": 0.25, "share_of_its_oxygens_on_Hf": 0.7}, "Li": {"effective_coordination_number": 2.8, "oxygen_bond_angstrom": 1.978, "share_of_its_oxygens_on_Si": 0.67, "share_of_its_oxygens_on_Hf": 0.5}}, "Si_O_Si_bridges": 43, "oxygens_on_one_Si": 10, "O_O_bonds": 0}, "structure_from_the_learned_potentials": {"cell_angstrom": [10.5, 10.5, 28.0], "elements": "Si O O Si Si Si Si O O Si Si O Si O O O O O O Si O O Si O O O O Si O Si O Si O O O O O O Si O O O Si O Si O Si Si O Si O Si Si O O Si O O O O O O O Si O Si O O O O O O O O O Hf Hf Hf O O O Hf O Hf O Hf O Hf Hf Hf O O O Hf O O Hf Hf O O Hf Hf O O O Hf O O Hf O O Hf O O O O O Hf Hf O O Hf O O Hf O O Hf Hf O O O O O O O O O O O Hf O O O O Al O Al O O Li O Al Al O O O Al O O Al Li", "tags": "000110000011010101110110011001011111011101001111100011011110010010101010121212222212222122112112112121211122111211212122112212222111211211211122111111111111111111", "positions_angstrom": [[0.76, 0.581, 5.806], [4.452, 4.374, 7.972], [8.65, 3.185, 6.695], [2.709, 3.921, 11.661], [8.85, 5.547, 9.829], [4.683, 7.5, 6.506], [5.706, 1.906, 5.899], [0.191, 9.733, 6.513], [2.17, 0.05, 5.154], [8.631, 1.666, 6.106], [5.191, 7.636, 11.845], [4.387, 7.63, 10.426], [9.533, 9.768, 7.655], [8.595, 3.426, 16.335], [4.379, 6.017, 5.893], [10.168, 6.478, 10.013], [1.183, 1.844, 6.731], [1.524, 0.32, 11.148], [7.817, 5.422, 13.98], [7.148, 1.664, 13.397], [5.341, 3.475, 5.634], [5.531, 10.402, 9.619], [7.746, 5.979, 12.481], [3.704, 10.429, 7.409], [3.813, 7.754, 7.861], [4.108, 0.245, 11.869], [7.642, 6.566, 9.219], [9.352, 4.511, 7.299], [2.787, 3.875, 5.995], [1.072, 6.052, 10.715], [4.206, 8.718, 5.515], [2.526, 4.559, 14.4], [10.313, 10.068, 9.046], [2.988, 5.536, 18.369], [5.999, 2.769, 13.687], [8.711, 7.326, 12.325], [7.197, 1.58, 5.356], [4.235, 7.64, 13.092], [3.592, 3.419, 9.018], [6.285, 6.454, 11.987], [8.646, 0.603, 7.349], [3.76, 4.12, 10.449], [1.56, 3.396, 6.943], [2.054, 3.38, 8.488], [3.171, 7.668, 9.369], [1.258, 4.519, 11.17], [0.828, 9.695, 10.254], [2.617, 0.813, 12.259], [2.082, 8.86, 9.633], [7.62, 7.162, 7.654], [9.89, 1.242, 5.113], [4.726, 0.668, 8.439], [5.59, 0.02, 11.29], [2.607, 2.388, 12.034], [8.622, 8.436, 7.651], [10.238, 7.933, 12.456], [6.131, 9.016, 11.7], [3.918, 1.84, 9.246], [8.32, 5.012, 11.267], [9.582, 4.357, 8.895], [0.354, 4.46, 6.664], [10.201, 9.049, 11.275], [4.675, 0.869, 5.179], [4.265, 4.461, 6.348], [7.058, 0.447, 14.494], [3.661, 10.243, 5.784], [2.257, 6.362, 9.655], [8.454, 5.859, 7.07], [0.98, 6.942, 12.093], [5.608, 1.663, 7.516], [6.74, 1.006, 11.884], [6.298, 7.531, 6.767], [0.667, 6.816, 17.444], [6.529, 1.597, 22.885], [0.656, 5.176, 19.366], [5.091, 1.596, 21.359], [3.964, 10.262, 18.561], [10.346, 5.091, 21.355], [6.203, 10.345, 21.072], [8.974, 5.09, 22.823], [3.677, 6.851, 20.88], [10.341, 1.595, 21.356], [10.134, 1.414, 15.835], [5.088, 8.597, 21.365], [3.675, 10.349, 20.877], [7.676, 10.344, 22.457], [8.935, 3.336, 20.872], [4.758, 5.418, 17.255], [7.679, 6.844, 22.457], [7.679, 3.341, 22.455], [0.293, 9.357, 16.696], [2.496, 8.871, 18.904], [3.718, 8.601, 22.837], [9.948, 3.099, 14.816], [6.638, 6.497, 17.249], [8.929, 6.846, 20.872], [1.846, 6.928, 19.11], [6.936, 10.258, 18.897], [1.277, 8.596, 22.884], [8.811, 5.524, 18.124], [2.426, 6.846, 22.461], [9.174, 1.875, 17.55], [6.212, 3.344, 21.064], [10.318, 1.293, 19.097], [5.231, 8.884, 19.342], [2.339, 3.359, 18.862], [0.962, 3.343, 21.064], [6.534, 5.092, 22.885], [1.078, 10.312, 18.361], [7.727, 8.344, 18.982], [2.436, 1.341, 19.016], [2.428, 3.344, 22.458], [5.2, 1.256, 19.216], [2.268, 8.46, 15.137], [0.955, 6.846, 21.071], [3.765, 4.135, 15.373], [0.953, 10.347, 21.071], [9.278, 8.394, 17.63], [2.424, 10.347, 22.461], [8.97, 8.596, 22.827], [4.39, 6.846, 16.018], [7.986, 5.447, 16.039], [3.719, 1.596, 22.833], [3.684, 3.342, 20.876], [7.271, 6.383, 19.12], [6.204, 6.847, 21.073], [1.282, 5.093, 22.884], [10.34, 8.596, 21.357], [5.095, 5.093, 21.36], [0.759, 3.419, 17.572], [7.289, 1.896, 18.254], [0.044, 8.617, 19.256], [8.925, 10.346, 20.87], [4.142, 3.377, 17.981], [5.219, 1.757, 16.159], [6.53, 8.595, 22.887], [2.686, 0.084, 16.921], [8.553, 10.313, 17.587], [1.277, 1.599, 22.886], [5.603, 5.281, 19.249], [0.621, 7.278, 15.423], [1.955, 5.989, 14.81], [3.723, 5.095, 22.829], [8.969, 1.59, 22.83], [8.927, 7.399, 15.967], [5.754, 0.147, 15.614], [5.773, 10.067, 17.288], [5.254, 3.222, 15.162], [8.646, 2.322, 13.472], [2.222, 0.456, 13.769], [9.969, 10.181, 15.061], [10.108, 5.191, 15.741], [0.006, 5.06, 17.619], [2.746, 10.149, 15.222], [1.325, 3.479, 14.3], [10.376, 8.508, 13.926], [3.225, 4.744, 12.93], [5.62, 2.4, 17.812], [6.17, 4.181, 16.352], [4.466, 9.663, 14.96], [3.918, 7.903, 14.768], [8.009, 8.793, 11.266]]}, "structure_after_r2SCAN": {"cell_angstrom": [10.5, 10.5, 28.0], "elements": "Si O O Si Si Si Si O O Si Si O Si O O O O O O Si O O Si O O O O Si O Si O Si O O O O O O Si O O O Si O Si O Si Si O Si O Si Si O O Si O O O O O O O Si O Si O O O O O O O O O Hf Hf Hf O O O Hf O Hf O Hf O Hf Hf Hf O O O Hf O O Hf Hf O O Hf Hf O O O Hf O O Hf O O Hf O O O O O Hf Hf O O Hf O O Hf O O Hf Hf O O O O O O O O O O O Hf O O O O Al O Al O O Li O Al Al O O O Al O O Al Li", "tags": "000110000011010101110110011001011111011101001111100011011110010010101010121212222212222122112112112121211122111211212122112212222111211211211122111111111111111111", "positions_angstrom": [[0.76, 0.581, 5.806], [4.452, 4.374, 7.972], [8.65, 3.185, 6.695], [2.694, 3.933, 11.616], [8.833, 5.542, 9.804], [4.683, 7.5, 6.506], [5.706, 1.906, 5.899], [0.191, 9.733, 6.513], [2.17, 0.05, 5.154], [8.631, 1.666, 6.106], [5.166, 7.611, 11.821], [4.357, 7.611, 10.411], [9.533, 9.768, 7.655], [8.556, 3.459, 16.222], [4.379, 6.017, 5.893], [10.146, 6.479, 9.97], [1.183, 1.844, 6.731], [1.487, 0.333, 11.12], [7.802, 5.386, 13.904], [7.111, 1.682, 13.302], [5.341, 3.475, 5.634], [5.519, 10.367, 9.591], [7.72, 5.957, 12.416], [3.704, 10.429, 7.409], [3.813, 7.754, 7.861], [4.069, 0.208, 11.814], [7.623, 6.561, 9.206], [9.352, 4.511, 7.299], [2.787, 3.875, 5.995], [1.048, 6.037, 10.667], [4.206, 8.718, 5.515], [2.486, 4.59, 14.329], [10.32, 10.098, 9.02], [2.937, 5.54, 18.28], [5.96, 2.789, 13.577], [8.681, 7.308, 12.253], [7.197, 1.58, 5.356], [4.214, 7.605, 13.065], [3.595, 3.421, 9.012], [6.257, 6.425, 11.932], [8.646, 0.603, 7.349], [3.76, 4.151, 10.423], [1.56, 3.396, 6.943], [2.054, 3.38, 8.488], [3.15, 7.662, 9.353], [1.235, 4.504, 11.117], [0.815, 9.701, 10.226], [2.599, 0.825, 12.204], [2.071, 8.86, 9.618], [7.62, 7.162, 7.654], [9.89, 1.242, 5.113], [4.726, 0.668, 8.439], [5.558, -0.009, 11.258], [2.632, 2.393, 11.957], [8.622, 8.436, 7.651], [10.206, 7.922, 12.386], [6.102, 8.992, 11.683], [3.927, 1.844, 9.245], [8.304, 4.982, 11.225], [9.582, 4.357, 8.895], [0.354, 4.46, 6.664], [10.171, 9.034, 11.207], [4.675, 0.869, 5.179], [4.265, 4.461, 6.348], [7.015, 0.46, 14.391], [3.661, 10.243, 5.784], [2.223, 6.359, 9.6], [8.454, 5.859, 7.07], [0.951, 6.929, 12.043], [5.608, 1.663, 7.516], [6.705, 0.996, 11.806], [6.298, 7.531, 6.767], [0.642, 6.852, 17.336], [6.486, 1.636, 22.762], [0.603, 5.222, 19.253], [5.048, 1.634, 21.236], [3.922, 10.283, 18.459], [10.304, 5.13, 21.232], [6.16, 10.383, 20.949], [8.931, 5.129, 22.7], [3.635, 6.89, 20.756], [10.298, 1.634, 21.233], [10.087, 1.459, 15.709], [5.046, 8.636, 21.242], [3.633, 10.388, 20.753], [7.634, 10.383, 22.334], [8.893, 3.374, 20.748], [4.71, 5.425, 17.18], [7.636, 6.882, 22.334], [7.637, 3.379, 22.332], [0.251, 9.387, 16.587], [2.448, 8.896, 18.802], [3.675, 8.64, 22.714], [9.894, 3.143, 14.702], [6.592, 6.528, 17.143], [8.886, 6.884, 20.749], [1.815, 6.958, 19.006], [6.903, 10.306, 18.786], [1.234, 8.635, 22.761], [8.78, 5.588, 18.018], [2.384, 6.884, 22.338], [9.136, 1.911, 17.432], [6.169, 3.383, 20.94], [10.277, 1.336, 18.987], [5.2, 8.908, 19.225], [2.296, 3.371, 18.761], [0.92, 3.382, 20.941], [6.492, 5.13, 22.762], [1.029, 10.343, 18.264], [7.689, 8.39, 18.863], [2.392, 1.369, 18.919], [2.385, 3.382, 22.335], [5.165, 1.28, 19.098], [2.218, 8.502, 15.042], [0.913, 6.884, 20.948], [3.719, 4.142, 15.29], [0.911, 10.385, 20.947], [9.228, 8.437, 17.508], [2.381, 10.385, 22.338], [8.927, 8.634, 22.704], [4.305, 6.895, 16.004], [7.949, 5.479, 15.959], [3.676, 1.635, 22.71], [3.642, 3.381, 20.752], [7.226, 6.438, 19.006], [6.161, 6.885, 20.95], [1.24, 5.132, 22.761], [10.298, 8.635, 21.234], [5.053, 5.132, 21.237], [0.702, 3.451, 17.475], [7.247, 1.943, 18.135], [-0.011, 8.654, 19.139], [8.883, 10.385, 20.747], [4.108, 3.39, 17.886], [5.17, 1.777, 16.035], [6.487, 8.633, 22.764], [2.646, 0.11, 16.831], [8.521, 10.361, 17.475], [1.234, 1.638, 22.762], [5.567, 5.313, 19.142], [0.587, 7.304, 15.338], [1.94, 6.025, 14.742], [3.68, 5.133, 22.706], [8.927, 1.629, 22.707], [8.885, 7.42, 15.856], [5.71, 0.165, 15.514], [5.744, 10.101, 17.181], [5.216, 3.246, 15.053], [8.606, 2.337, 13.351], [2.192, 0.503, 13.713], [9.972, 10.216, 14.947], [10.078, 5.218, 15.645], [-0.026, 5.098, 17.515], [2.718, 10.178, 15.144], [1.277, 3.525, 14.187], [10.331, 8.528, 13.839], [3.199, 4.776, 12.866], [5.575, 2.417, 17.686], [6.127, 4.195, 16.256], [4.423, 9.675, 14.866], [3.859, 7.913, 14.721], [7.992, 8.851, 11.286]]}, "run_times": ["melt and quench of 2 cells with the learned potential PET-MAD, 64 runs (162 atoms): 2,732 to 5,122 s each on 4 vCPUs (AMD EPYC, Intel Xeon).", "r²SCAN relaxation, 128 runs (162 atoms): 128 to 1,038 s each on 16 vCPUs (AMD EPYC, Intel Xeon).", "HSE06 single point, 4 runs (162 atoms): 562 to 957 s each on 16 vCPUs (AMD EPYC, Intel Xeon)."]}